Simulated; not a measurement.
{"formula": "AuSn2Te", "space_group": "R3m", "property": "orbital make-up of the electronic states", "method": {"name": "r²SCAN+rVV10, with Löwdin's projections of the states", "program": "our DFT code", "known_error": "In our tests on 61 crystals, our DFT code and VASP agreed within 0.05 eV on a centre and 1 point on a share nine times in ten, but another choice of orbitals often changes a share by 10 to 60% of itself, and typically moves a centre by 0.1 eV, or by 0.3 for an early metal's d and 0.7 for a metal's p."}, "notes": ["Our DFT code projects the states on free atoms' orbitals, made orthogonal by Löwdin's method, and our own script averages over energy, so counts and shares are approximate.", "A shell's centre is the mean energy of the middle 80% of its filled states, over all its element's atoms, and its marks are the means around their 10% and 90% points. Its count includes its share of the bonds, so a formally empty shell has one too.", "Energies are from the Fermi level, and states are counted down to −12 eV, or −17 for Sn 5s, Sn 5p, Te 5s and Te 5p. A shell may have gaps between its marks, so its centre is a mean and needn't be a level. Weight in a distant band can pull a mark far out, and the centre too.", "Densities of states are of both spins, and are converged to about 5%, except beside narrow peaks and in dips. Those at the Fermi level are averaged over about 0.1 eV, so beside a steep edge they take in its tail.", "The rest of the states lies in shells that aren't named, such as most elements' outer s, or in no orbital, as between the atoms. Most metals' empty p shells aren't projected on, so their neighbours' counts and shares take in part of that weight.", "These states are calculated without spin–orbit coupling, which would split Au 5d, Sn 5p and Te 5p."], "structure": {"cell": {"a": 4.022, "c": 22.499}, "sites": [["Au", "3a", 0, 0, 0], ["Sn", "3a", 0, 0, 0.4055], ["Sn", "3a", 0, 0, 0.595], ["Te", "3a", 0, 0, 0.17]], "relaxed_in": "r²SCAN+rVV10", "starting_structure": "a calculated one from the Alexandria database"}, "values": {"filled_shells": {"Au 5d": {"electrons_per_atom": 9.6, "centre_eV": -5.06, "lower_mark_eV": -6.2, "upper_mark_eV": -3.9}, "Sn 5s": {"electrons_per_atom": 1.8, "centre_eV": -6.81, "lower_mark_eV": -9.6, "upper_mark_eV": -1.7}, "Sn 5p": {"electrons_per_atom": 2.3, "centre_eV": -3.55, "lower_mark_eV": null, "upper_mark_eV": -0.6}, "Te 5s": {"electrons_per_atom": 1.8, "centre_eV": -11.41, "lower_mark_eV": -12.6, "upper_mark_eV": -6.0}, "Te 5p": {"electrons_per_atom": 4.1, "centre_eV": -3.06, "lower_mark_eV": -6.7, "upper_mark_eV": -1.0}}, "states_at_the_fermi_level_per_eV_per_atom": 0.38, "mean_states_per_eV_per_atom_in_ranges_from_the_fermi_level": {"−1.5 to 0 eV": 0.42, "−0.3 to 0 eV": 0.38, "0 to 0.3 eV": 0.41, "0 to 1.5 eV": 0.46}, "shares_at_the_fermi_level_percent": {"Sn 5p": 59, "Te 5p": 17, "Sn 5s": 9, "Au 5d": 4, "Te 5s": 2, "the rest": 8}, "states_at_the_fermi_level_per_eV_per_atom_of_its_element": {"Au 5d": 0.062, "Sn 5s": 0.072, "Sn 5p": 0.45, "Te 5s": 0.033, "Te 5p": 0.27}}, "ground_state": {"method": "r²SCAN+rVV10", "program": "our DFT code", "energy_above_hull_meV_per_atom": 107, "magnetic_order": "none"}, "notes_on_the_results": {"notes": ["Part of Sn 5p lies far down, among the s bands, which pull its lower mark down to −8.6 eV, so that isn't given as a value.", "Within 1.5 eV of the Fermi level the density of states, per eV and atom and averaged over about 0.1 eV, is highest (0.50) at −0.95 eV. Within 1.5 eV of the Fermi level it is lowest (0.34) at −0.55 eV."]}, "run_times": {"this_property": ["Our DFT code, r²SCAN+rVV10 single point with density of states (4 atoms, 10×10×10 k-mesh, 19×19×19 k-mesh for the density of states): 27 s on 16 vCPUs (Intel Xeon)."]}}